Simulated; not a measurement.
{"formula": "Zn4TeSe3", "space_group": "P-43m", "property": "Pockels effect", "method": {"name": "r²SCAN perturbation theory for χ⁽²⁾, the Raman tensors and the Born charges, and r²SCAN+rVV10 finite displacements for the vibrations at Γ, in a clamped cell at 0 K and at low optical frequency", "program": "The DFT code, with our own scripts for combining those by Veithen, Gonze and Ghosez's formula", "known_error": "In our tests on ten bulk crystals with gaps over 1.5 eV in r²SCAN, a main entry was typically 16% from the measured one and 0.6 to 1.3 times it, but three or four times off against films of AlN and GaN, and other entries were rougher."}, "notes": ["r is in Voigt's notation, with x, y and z along a, b and c. Symmetry gives the entries that aren't listed, and all change sign in the inverted crystal.", "Each largest value is over all polarisations of the light and directions of the field. The field's sense, which isn't given, is the one that makes r positive, and its parts' signs follow that.", "A field E changes the refractive index n by −n³rE/2.", "A direction in square brackets is a lattice vector's.", "The values leave out spin–orbit coupling.", "The remaining notes are on the crystal's structure and ground state.", "The gap in r²SCAN+rVV10 is typically 20 to 30% too narrow, by our tests.", "With spin–orbit coupling a gap in r²SCAN+rVV10 is usually too narrow, so it needn't be nearer the real one than the gap without."], "structure": {"cell": {"a": 5.754}, "sites": [["Zn", "4e", 0.2591, 0.2591, 0.2591], ["Te", "1a", 0, 0, 0], ["Se", "3c", 0, 0.5, 0.5]], "relaxed_in": "r²SCAN+rVV10", "starting_structure": "an ordered model of a disordered alloy, made by putting other elements into a structure from the Materials Project or the Crystallography Open Database and relaxing it with the learned potential PET-OMat"}, "values": {"largest_r_pm_per_V": 2.86, "largest_n3r_pm_per_V": 50.8, "largest_n3r_over_the_permittivity_along_the_field_pm_per_V": 5.22, "of_the_largest_r": {"light_polarised": "along [111]", "field": "along [111]", "electrons_part_pm_per_V": 2.73, "ions_part_pm_per_V": 0.13, "clamped_permittivity_along_the_field": 9.73, "vibrations_that_give_most": [{"frequency_cm-1": 201, "part_pm_per_V": 0.14, "kinetic_energy": "54% on Zn and 37% on Se"}, {"frequency_cm-1": 183, "part_pm_per_V": -0.02, "kinetic_energy": "60% on Se and 32% on Te"}, {"frequency_cm-1": 201, "part_pm_per_V": 0.02, "kinetic_energy": "47% on Se, 43% on Zn and 10% on Te"}]}, "r_pm_per_V": {"r41": 2.48}, "electrons_parts_pm_per_V": {"r41": 2.36}, "ions_parts_pm_per_V": {"r41": 0.11}, "refractive_index": 2.609}, "ground_state": {"method": "r²SCAN+rVV10", "program": "dft", "energy_above_hull_meV_per_atom": 20, "magnetic_order": "none"}, "notes_on_the_results": {"notes": ["The electrons' response keeps r²SCAN's own gap, which is about 1.6 eV on its k-mesh, though a mesh can miss the band edges. The cell is clamped, as above its acoustic resonances, so the part that a piezoelectric strain adds is left out.", "The product n³r is largest for about the same light and field as r.", "The ratio of n³r to the clamped permittivity along the field is largest for about the same light and field as r."]}, "run_times": {"this_property": ["r²SCAN DFPT Raman tensors and χ⁽²⁾ with their ground state (8 atoms, 4×4×4 k-mesh, 7×7×7 k-mesh for the density and further k-points of its own for the field's response): 83 s on 16 vCPUs (AMD EPYC).", "r²SCAN+rVV10 finite-difference Γ-point phonons with their ground state (8 atoms, 5×5×5 k-mesh): 26 s on 16 vCPUs (AMD EPYC).", "r²SCAN DFPT permittivity and Born charges with their ground state (8 atoms, 5×5×5 k-mesh, 7×7×7 k-mesh for the density and further k-points of its own for the field's response): 69 s on 4 vCPUs (AMD EPYC).", "Together these used 34 vCPU-minutes."]}}